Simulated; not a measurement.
{"series": "The ions of Mn(CO)ₙ, in the gas", "what_changes": "the number of CO ligands, n", "about": "These values are gathered from the members' own records, and the series may have further members that aren't given here. A pair of members is compared in the methods that have both. The methods disagree on it if two put it in opposite orders, each by more than any stated margin, and it's otherwise too close to tell if one is within that margin. Signs are counted likewise. A percentage is null where the mean size is within the margin. Agreement between methods doesn't show that they're right.", "quantities": [{"quantity": "the vertical ionisation energy, in eV", "methods_and_checks": ["Single points in PySCF, in a triple-zeta basis with diffuse functions (quadruple zeta for CCSD(T)), on ωB97X-D3(BJ) structures, with a shared spin–orbit shift and, unless the value is vertical, zero-point energy. A member may never have been made. The check that follows covers only the members that are marked as within it. On 24 measured vertical ionisation energies of transition metals' compounds (d⁰ and d¹⁰ halides and oxides, metallocenes and two carbonyls), ωB97M-V is off by a mean of 0.22 eV (2.3%), which passes the limit of 5% that was set beforehand, as do its trends."], "members": [{"member": "Mn(CO)", "note": "Mn(CO) has its CO only loosely held, 4.1 Å from Mn at the nearest, with no true bond.", "ωB97M-V": 7.54, "PBE0-D3(BJ)": 7.1, "r²SCAN-D4": 6.93, "B2GP-PLYP-D3(BJ)": 7.33, "CCSD(T)": 7.38}, {"member": "Mn(CO)2", "note": "In the reference determinant of CCSD(T), Mn(CO)2 is a mixture of spins (⟨S²⟩ is 4.17, against 3.75 for a pure quartet), which makes CCSD(T) and B2GP-PLYP-D3(BJ) less sure.", "ωB97M-V": 6.62, "PBE0-D3(BJ)": 7.0, "r²SCAN-D4": 7.42, "B2GP-PLYP-D3(BJ)": 6.86, "CCSD(T)": 6.81}, {"member": "Mn(CO)3", "note": "In the reference determinant of CCSD(T), Mn(CO)3 is a mixture of spins (⟨S²⟩ is 4.18, against 3.75 for a pure quartet), which makes CCSD(T) and B2GP-PLYP-D3(BJ) less sure.", "ωB97M-V": 6.79, "PBE0-D3(BJ)": 7.09, "r²SCAN-D4": 7.53, "B2GP-PLYP-D3(BJ)": 6.84, "CCSD(T)": 6.89}, {"member": "Mn(CO)4", "note": "ωB97M-V is 0.37 eV from CCSD(T) for this value, so the main value is unsure. CCSD(T) is unsure, since its triples move it by 0.66 eV for this value. Its own record has more doubts.", "ωB97M-V": 7.14, "PBE0-D3(BJ)": 7.46, "r²SCAN-D4": 7.92, "B2GP-PLYP-D3(BJ)": 7.89, "CCSD(T)": 7.51}, {"member": "Mn(CO)5", "note": "ωB97M-V lies 0.36 eV outside the other functionals' range for this value, so the main value is unsure. In smaller compounds of transition metals where it did so, CCSD(T) usually lay towards the others.", "ωB97M-V": 7.48, "PBE0-D3(BJ)": 7.83, "r²SCAN-D4": 8.04, "B2GP-PLYP-D3(BJ)": 8.58}], "agreement": {"margin": 0.05, "all methods": {"on_each_member's_sign": {"agree": 5, "disagree": 0}, "on_each_pair's_order": {"agree": 5, "disagree": 4, "too_close_to_tell": 1}}, "PBE0-D3(BJ) against ωB97M-V": {"on_each_member's_sign": {"agree": 5, "disagree": 0}, "on_each_pair's_order": {"agree": 7, "disagree": 2, "too_close_to_tell": 1}, "mean_difference": 0.182, "mean_absolute_difference_as_percent_of_the_mean_size": 5.0, "mean_absolute_difference_in_changes_between_members_as_percent_of_their_mean_size": 66.8}, "r²SCAN-D4 against ωB97M-V": {"on_each_member's_sign": {"agree": 5, "disagree": 0}, "on_each_pair's_order": {"agree": 6, "disagree": 4}, "mean_difference": 0.454, "mean_absolute_difference_as_percent_of_the_mean_size": 9.8, "mean_absolute_difference_in_changes_between_members_as_percent_of_their_mean_size": 120.2}, "B2GP-PLYP-D3(BJ) against ωB97M-V": {"on_each_member's_sign": {"agree": 5, "disagree": 0}, "on_each_pair's_order": {"agree": 7, "disagree": 2, "too_close_to_tell": 1}, "mean_difference": 0.386, "mean_absolute_difference_as_percent_of_the_mean_size": 6.6, "mean_absolute_difference_in_changes_between_members_as_percent_of_their_mean_size": 131.2}, "CCSD(T) against ωB97M-V": {"on_each_member's_sign": {"agree": 4, "disagree": 0}, "on_each_pair's_order": {"agree": 5, "disagree": 1}, "mean_difference": 0.125, "mean_absolute_difference_as_percent_of_the_mean_size": 2.9, "mean_absolute_difference_in_changes_between_members_as_percent_of_their_mean_size": 54.0}}}, {"quantity": "the adiabatic ionisation energy, in eV", "methods_and_checks": ["Single points in PySCF, in a triple-zeta basis with diffuse functions (quadruple zeta for CCSD(T)), on ωB97X-D3(BJ) structures, with a shared spin–orbit shift and, unless the value is vertical, zero-point energy. A member may never have been made. Each ion has the lowest form that any start reached. Other isomers weren't searched for, and may lie lower. The check that follows covers only the members that are marked as within it. On 23 measured adiabatic ionisation energies of transition metals' compounds (small oxides, carbonyls, Cp compounds and three monofluorides), ωB97M-V is off by a mean of 0.22 eV (2.9%), which passes the limit of 5% that was set beforehand, as do its trends."], "members": [{"member": "Mn(CO)", "note": "It's within the check. Mn(CO) has its CO only loosely held, 4.1 Å from Mn at the nearest, with no true bond.", "ωB97M-V": 7.12, "PBE0-D3(BJ)": 6.6, "r²SCAN-D4": 6.41, "B2GP-PLYP-D3(BJ)": 6.83, "CCSD(T)": 6.93}, {"member": "Mn(CO)2", "note": "It's within the check. ωB97M-V is 0.37 eV from CCSD(T) for this value, so the main value is unsure. CCSD(T) is unsure, since its triples move it by 0.70 eV for this value. Its own record has more doubts.", "ωB97M-V": 6.16, "PBE0-D3(BJ)": 6.65, "r²SCAN-D4": 7.21, "B2GP-PLYP-D3(BJ)": 6.5, "CCSD(T)": 6.53}, {"member": "Mn(CO)3", "note": "It's within the check. CCSD(T) is unsure, since its triples move it by 0.72 eV for this value. In the reference determinant of CCSD(T), Mn(CO)3 is a mixture of spins (⟨S²⟩ is 4.18, against 3.75 for a pure quartet), which makes CCSD(T) and B2GP-PLYP-D3(BJ) less sure.", "ωB97M-V": 6.24, "PBE0-D3(BJ)": 6.68, "r²SCAN-D4": 7.3, "B2GP-PLYP-D3(BJ)": 6.46, "CCSD(T)": 6.55}, {"member": "Mn(CO)4", "note": "It's within the check. The methods disagree on the spin of Mn(CO)4⁺: the triplet is lower in r²SCAN-D4 and B2GP-PLYP-D3(BJ), by up to 0.14 eV. The relaxed Mn(CO)4⁺ is taken as the quintet in every method. The methods disagree on the spin of Mn(CO)4⁺: the singlet is lower in r²SCAN-D4, by up to 0.07 eV. The relaxed Mn(CO)4⁺ is taken as the quintet in every method. Its own record has more doubts.", "ωB97M-V": 6.46, "PBE0-D3(BJ)": 7.07, "r²SCAN-D4": 7.91, "B2GP-PLYP-D3(BJ)": 7.74, "CCSD(T)": 7.12}, {"member": "Mn(CO)5", "note": "It's within the check. ωB97M-V lies 0.50 eV outside the other functionals' range for this value, so the main value is unsure. In smaller compounds of transition metals where it did so, CCSD(T) usually lay towards the others.", "ωB97M-V": 7.08, "PBE0-D3(BJ)": 7.58, "r²SCAN-D4": 7.91, "B2GP-PLYP-D3(BJ)": 8.49}], "agreement": {"margin": 0.05, "all methods": {"on_each_member's_sign": {"agree": 5, "disagree": 0}, "on_each_pair's_order": {"agree": 4, "disagree": 3, "too_close_to_tell": 3}}, "PBE0-D3(BJ) against ωB97M-V": {"on_each_member's_sign": {"agree": 5, "disagree": 0}, "on_each_pair's_order": {"agree": 5, "disagree": 2, "too_close_to_tell": 3}, "mean_difference": 0.304, "mean_absolute_difference_as_percent_of_the_mean_size": 7.7, "mean_absolute_difference_in_changes_between_members_as_percent_of_their_mean_size": 84.1}, "r²SCAN-D4 against ωB97M-V": {"on_each_member's_sign": {"agree": 5, "disagree": 0}, "on_each_pair's_order": {"agree": 5, "disagree": 3, "too_close_to_tell": 2}, "mean_difference": 0.736, "mean_absolute_difference_as_percent_of_the_mean_size": 15.4, "mean_absolute_difference_in_changes_between_members_as_percent_of_their_mean_size": 164.9}, "B2GP-PLYP-D3(BJ) against ωB97M-V": {"on_each_member's_sign": {"agree": 5, "disagree": 0}, "on_each_pair's_order": {"agree": 7, "disagree": 1, "too_close_to_tell": 2}, "mean_difference": 0.592, "mean_absolute_difference_as_percent_of_the_mean_size": 10.7, "mean_absolute_difference_in_changes_between_members_as_percent_of_their_mean_size": 161.6}, "CCSD(T) against ωB97M-V": {"on_each_member's_sign": {"agree": 4, "disagree": 0}, "on_each_pair's_order": {"agree": 4, "disagree": 1, "too_close_to_tell": 1}, "mean_difference": 0.287, "mean_absolute_difference_as_percent_of_the_mean_size": 5.9, "mean_absolute_difference_in_changes_between_members_as_percent_of_their_mean_size": 84.2}}}, {"quantity": "the adiabatic electron affinity, in eV", "methods_and_checks": ["Single points in PySCF, in a triple-zeta basis with diffuse functions (quadruple zeta for CCSD(T)), on ωB97X-D3(BJ) structures, with a shared spin–orbit shift and, unless the value is vertical, zero-point energy. A member may never have been made. Each ion has the lowest form that any start reached. Other isomers weren't searched for, and may lie lower. The check that follows covers only the members that are marked as within it. On 36 measured adiabatic electron affinities of transition metals' compounds (mostly oxides and carbonyls, with only two halides), ωB97M-V is off by a mean of 0.20 eV (9.8%), which passes the limit of 12% that was set beforehand, as do its trends."], "members": [{"member": "Mn(CO)", "note": "Mn(CO) has its CO only loosely held, 4.1 Å from Mn at the nearest, with no true bond. Mn(CO)⁻ has 1 new Mn–C contact at a bonding distance (2.06 Å). So this value isn't comparable with an intact ion's. In r²SCAN-D4 the adiabatic affinity is above the vertical detachment energy, by up to 0.23 eV in electronic energy, which a method's own lowest structures and states couldn't give. These are single points on ωB97X-D3(BJ)'s, so at least one of the two values is poor there. In ωB97M-V, Mn(CO)⁻ is a mixture of spins (⟨S²⟩ is 6.78, against 6.00 for a pure quintet), and no energy is corrected for that.", "ωB97M-V": 0.16, "PBE0-D3(BJ)": 0.56, "r²SCAN-D4": 0.98, "B2GP-PLYP-D3(BJ)": 0.01, "CCSD(T)": 0.13}, {"member": "Mn(CO)2", "note": "The methods disagree on the spin of Mn(CO)2⁻: the quintet is lower in ωB97M-V, by up to 0.03 eV. The relaxed Mn(CO)2⁻ is taken as the triplet in every method. In the reference determinant of CCSD(T), Mn(CO)2 is a mixture of spins (⟨S²⟩ is 4.17, against 3.75 for a pure quartet), which makes CCSD(T) and B2GP-PLYP-D3(BJ) less sure. Its own record has more doubts.", "ωB97M-V": 0.71, "PBE0-D3(BJ)": 0.71, "r²SCAN-D4": 0.68, "B2GP-PLYP-D3(BJ)": 0.27, "CCSD(T)": 0.62}, {"member": "Mn(CO)3", "note": "The methods disagree on the spin of Mn(CO)3⁻: the singlet is lower in B2GP-PLYP-D3(BJ), by up to 0.24 eV. The relaxed Mn(CO)3⁻ is taken as the triplet in every method. In B2GP-PLYP-D3(BJ) the vertical affinity is above the adiabatic one, by up to 0.44 eV in electronic energy, which a method's own lowest structures and states couldn't give. These are single points on ωB97X-D3(BJ)'s, so at least one of the two values is poor there. Its own record has more doubts.", "ωB97M-V": 1.1, "PBE0-D3(BJ)": 1.35, "r²SCAN-D4": 1.67, "B2GP-PLYP-D3(BJ)": 0.64, "CCSD(T)": 1.32}, {"member": "Mn(CO)4", "note": "ωB97M-V is 0.48 eV from CCSD(T) for this value, so the main value is unsure. The double hybrid lies 1.04 eV outside the other functionals' range for this value. Either side may be wrong, as where one determinant describes a species badly. Its own record has more doubts.", "ωB97M-V": 1.96, "PBE0-D3(BJ)": 2.16, "r²SCAN-D4": 2.51, "B2GP-PLYP-D3(BJ)": 3.55, "CCSD(T)": 2.44}, {"member": "Mn(CO)5", "note": "The double hybrid lies 0.91 eV outside the other functionals' range for this value. Either side may be wrong, as where one determinant describes a species badly.", "ωB97M-V": 2.24, "PBE0-D3(BJ)": 2.5, "r²SCAN-D4": 2.76, "B2GP-PLYP-D3(BJ)": 3.66}], "agreement": {"margin": 0.05, "all methods": {"on_each_member's_sign": {"agree": 4, "disagree": 0, "too_close_to_tell": 1}, "on_each_pair's_order": {"agree": 9, "disagree": 1}}, "PBE0-D3(BJ) against ωB97M-V": {"on_each_member's_sign": {"agree": 5, "disagree": 0}, "on_each_pair's_order": {"agree": 10, "disagree": 0}, "mean_difference": 0.222, "mean_absolute_difference_as_percent_of_the_mean_size": 18.0, "mean_absolute_difference_in_changes_between_members_as_percent_of_their_mean_size": 15.9}, "r²SCAN-D4 against ωB97M-V": {"on_each_member's_sign": {"agree": 5, "disagree": 0}, "on_each_pair's_order": {"agree": 9, "disagree": 1}, "mean_difference": 0.486, "mean_absolute_difference_as_percent_of_the_mean_size": 40.4, "mean_absolute_difference_in_changes_between_members_as_percent_of_their_mean_size": 32.3}, "B2GP-PLYP-D3(BJ) against ωB97M-V": {"on_each_member's_sign": {"agree": 4, "disagree": 0, "too_close_to_tell": 1}, "on_each_pair's_order": {"agree": 10, "disagree": 0}, "mean_difference": 0.392, "mean_absolute_difference_as_percent_of_the_mean_size": 65.8, "mean_absolute_difference_in_changes_between_members_as_percent_of_their_mean_size": 110.2}, "CCSD(T) against ωB97M-V": {"on_each_member's_sign": {"agree": 4, "disagree": 0}, "on_each_pair's_order": {"agree": 6, "disagree": 0}, "mean_difference": 0.145, "mean_absolute_difference_as_percent_of_the_mean_size": 20.9, "mean_absolute_difference_in_changes_between_members_as_percent_of_their_mean_size": 33.9}}}, {"quantity": "the peak of the total cross section for ionisation by electrons, in Å²", "methods_and_checks": ["The binary-encounter-Bethe (BEB) model, on PySCF's Hartree–Fock orbitals with its threshold moved to DFT's ionisation energy, or on G₀W₀'s levels from ωB97X-D3(BJ). Both have core potentials beyond Ne. On 1 measured peak cross section of a transition metal's compound, BEB on Hartree–Fock's levels is off by 0.30 Å² (2.0%), but that is too few to judge."], "members": [{"member": "Mn(CO)", "note": "Mn(CO) has its CO only loosely held, 4.1 Å from Mn at the nearest, with no true bond.", "BEB on Hartree–Fock's levels": 6.83, "BEB on G₀W₀'s levels": 7.41}, {"member": "Mn(CO)2", "note": "In the reference determinant of CCSD(T), Mn(CO)2 is a mixture of spins (⟨S²⟩ is 4.17, against 3.75 for a pure quartet), which makes CCSD(T) and B2GP-PLYP-D3(BJ) less sure.", "BEB on Hartree–Fock's levels": 9.01, "BEB on G₀W₀'s levels": 11.4}, {"member": "Mn(CO)3", "note": "In the reference determinant of CCSD(T), Mn(CO)3 is a mixture of spins (⟨S²⟩ is 4.18, against 3.75 for a pure quartet), which makes CCSD(T) and B2GP-PLYP-D3(BJ) less sure.", "BEB on Hartree–Fock's levels": 11.1, "BEB on G₀W₀'s levels": 13.9}, {"member": "Mn(CO)4", "note": "The quartet of Mn(CO)4 lies too close to its doublet to be sure of its spin. In the reference determinant of B2GP-PLYP-D3(BJ), Mn(CO)4 is a mixture of spins (⟨S²⟩ is 1.08, against 0.75 for a pure doublet), which makes B2GP-PLYP-D3(BJ) less sure.", "BEB on Hartree–Fock's levels": 13.6, "BEB on G₀W₀'s levels": 16.8}, {"member": "Mn(CO)5", "BEB on Hartree–Fock's levels": 15.1, "BEB on G₀W₀'s levels": 18.7}], "agreement": {"BEB on G₀W₀'s levels against BEB on Hartree–Fock's levels": {"on_each_member's_sign": {"agree": 5, "disagree": 0}, "on_each_pair's_order": {"agree": 10, "disagree": 0}, "mean_difference": 2.51, "mean_absolute_difference_as_percent_of_the_mean_size": 22.6, "mean_absolute_difference_in_changes_between_members_as_percent_of_their_mean_size": 32.4}}}, {"quantity": "the mean static electronic polarisability, in Å³", "methods_and_checks": ["ωB97M-V without its VV10 term, in PySCF, with all electrons in x2c-TZVPPall and diffuse functions. The polarisability is the electronic part alone, from the dipole in small static fields. The check that follows covers only the members that are marked as within it. On 16 measured polarisabilities (of hydrides, halides, three metallocenes and OsO4), ωB97M-V is off by a mean of 0.31 Å³ (3.6%), which passes the limit of 6% that was set beforehand, as do its trends."], "members": [{"member": "Mn(CO)", "note": "Mn(CO) has its CO only loosely held, 4.1 Å from Mn at the nearest, with no true bond.", "ωB97M-V": 11.7}, {"member": "Mn(CO)2", "note": "In the reference determinant of CCSD(T), Mn(CO)2 is a mixture of spins (⟨S²⟩ is 4.17, against 3.75 for a pure quartet), which makes CCSD(T) and B2GP-PLYP-D3(BJ) less sure.", "ωB97M-V": 13.2}, {"member": "Mn(CO)3", "note": "In the reference determinant of CCSD(T), Mn(CO)3 is a mixture of spins (⟨S²⟩ is 4.18, against 3.75 for a pure quartet), which makes CCSD(T) and B2GP-PLYP-D3(BJ) less sure.", "ωB97M-V": 13.9}, {"member": "Mn(CO)4", "note": "The quartet of Mn(CO)4 lies too close to its doublet to be sure of its spin. In the reference determinant of B2GP-PLYP-D3(BJ), Mn(CO)4 is a mixture of spins (⟨S²⟩ is 1.08, against 0.75 for a pure doublet), which makes B2GP-PLYP-D3(BJ) less sure.", "ωB97M-V": 15.9}, {"member": "Mn(CO)5", "ωB97M-V": 16.1}]}]}